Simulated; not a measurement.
{"formula": "KCdAsO4", "space_group": "R-3", "property": "spin–orbit splittings at the band edges", "method": {"name": "r²SCAN with spin–orbit coupling", "program": "dft", "known_error": "In our tests on 11 semiconductors with no atom heavier than tellurium, r²SCAN's split-off energies were typically 5% under the measured ones (in Carrier and Wei, arXiv:cond-mat/0403409), while its gaps are usually too narrow, and its spin splittings have had only one test against measurement (Sakano et al., arXiv:1205.3005)."}, "notes": ["The bands, and so the gap, were made self-consistent with spin–orbit coupling, with no atom moved.", "The crystal has an inversion, which with time reversal keeps every level twofold, so no band's spins are split.", "Coordinates of k are in the reciprocal axes of the conventional cell.", "The remaining notes are on the crystal's structure and ground state.", "The gap in r²SCAN is typically 20 to 30% too narrow, by our tests."], "values": {"r²SCAN_gap_without_the_coupling_eV": 3.04, "r²SCAN_gap_with_the_coupling_eV": 3.04, "valence_top_at": "near k = (0.33, 0.33, 0)", "conduction_bottom_at": "Γ", "valence_spin_splitting_meV": 0, "valence_spin_splitting_coefficient_α_eV_Å": 0, "conduction_spin_splitting_meV": 0, "conduction_spin_splitting_coefficient_α_eV_Å": 0}, "structure": {"cell": {"a": 5.332, "c": 29.068}, "sites": [["K", "6c", 0, 0, 0.2118], ["Cd", "6c", 0, 0, 0.3395], ["As", "6c", 0, 0, 0.065], ["O", "6c", 0, 0, 0.1223], ["O", "18f", 0.0201, 0.375, 0.6208]], "relaxed_in": "r²SCAN", "starting_structure": "a calculated one from the Open Quantum Materials Database"}, "ground_state": {"method": "r²SCAN", "program": "dft", "energy_above_hull_meV_per_atom": 0, "magnetic_order": "none"}, "notes_on_the_results": {"notes": ["Without the coupling, neither edge is a threefold level that lies clear of the other bands, so no split-off energy is given."]}, "run_times": {"this_property": ["r²SCAN+SOC single point with band energies (14 atoms, 49 k-points, with a search for the band edges over many further k-points): 16 s on 16 vCPUs (AMD EPYC)."]}}